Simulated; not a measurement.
{"formula": "Ba2HoNbO6", "space_group": "Fm-3m", "property": "relaxed structure and formation energy", "method": {"name": "r²SCAN", "program": "our DFT code", "known_error": "On compounds of trivalent lanthanides with 4f in the core in our tests, it missed measured volumes by 1.5% and five formation enthalpies by 0.1 eV per atom on average."}, "notes": ["A learned potential took the relaxation's first steps, and DFT finished it. No distortion of lower symmetry was looked for, except any that an order of spins or orbitals brings, so the crystal may be unstable against one.", "The hull is built from a list of measured and predicted phases of these elements, in the same method. Most of those were relaxed by a learned potential and then loosely by DFT, which in a few left the potential's cell as it was.", "Ho is calculated as trivalent, with its 4f electrons held in the core, so their moment and levels are left out. Its PAW file is pslibrary's, regenerated with an added f projector that was set by agreement with VASP.", "The gap in r²SCAN is usually too narrow, but the 4f levels that are left out, above all Pr's and Tb's, can really lie inside a wide gap, and make the real one narrower still."], "structure": {"cell": {"a": 8.438}, "sites": [["Ba", "8c", 0.25, 0.25, 0.25], ["Ho", "4a", 0, 0, 0], ["Nb", "4b", 0.5, 0.5, 0.5], ["O", "24e", 0.2634, 0, 0]], "relaxed_in": "r²SCAN", "before_relaxation": {"source": "a calculated one from the Materials Project", "space_group": "Fm-3m", "cell": {"a": 8.539}, "sites": [["Ba", "8c", 0.25, 0.25, 0.25], ["Ho", "4a", 0, 0, 0], ["Nb", "4b", 0.5, 0.5, 0.5], ["O", "24e", 0.2625, 0, 0]]}}, "values": {"formation_energy_eV_per_atom": -3.416, "energy_above_hull_meV_per_atom": 0, "band_gap_eV": 3.53, "gap_is_direct": true, "least_direct_gap_eV": 3.53, "density_g_per_cm3": 6.95, "volume_Å3_per_atom": 15.02, "magnetic_order_without_4f_moments": "none", "dimensions_of_bonding": 3, "is_polar": false, "nearest_neighbours_Å": {"Nb–O": 2.0, "Ho–O": 2.22, "Ba–O": 2.99}, "neighbours": {"Ba": "12 O at 2.99 Å [BaO₁₂ cuboctahedron]", "Ho": "6 O at 2.22 Å [HoO₆ octahedron]", "Nb": "6 O at 2.00 Å [NbO₆ octahedron]", "O": "1 Nb at 2.00 Å, 1 Ho at 2.22 Å and 4 Ba at 2.99 Å"}, "shortest_distances_of_other_pairs_Å": {"Ba–Ho": 3.65, "Ba–Nb": 3.65}, "lowest_mixture_of_other_formulas": [{"formula": "Ba4Nb2O9", "space_group": "P6_3/m", "share_of_atoms": 0.75, "formation_energy_eV_per_atom": -3.145, "structure_is_from": "the Materials Project"}, {"formula": "Ho2O3", "space_group": "Ia-3", "share_of_atoms": 0.25, "formation_energy_eV_per_atom": -3.938, "structure_is_from": "the Materials Project"}], "energy_above_that_mixture_meV_per_atom": -72}, "notes_on_the_results": {"notes": ["The formation energy is relative to bcc Ba, hcp Ho (with weak ferromagnetic 5d moments in r²SCAN; another order or stacking of that metal may lie slightly lower), bcc Nb and O₂ molecules.", "Another structure of this formula, one built by analogy with a form of Ba₂NdNbO₆, in space group C2/m, lies 1 meV per atom below the crystal, which counts as a tie, and has nearly the same volume.", "The relaxed crystal is itself among the listed phases, one from the Materials Project, and the Materials Project or the COD lists a sample in its space group.", "Formation energies here have false steps from one lanthanide to the next. In our tests against measurement, and relative to La₂O₃, the sesquioxides in plain r²SCAN are bound too weakly by 0.4 eV for each Pr, 0.25 for Nd and 0.1 for Sm, and too strongly for Tb to Tm. The energy above the hull mostly cancels these steps. These calculations overstate the lanthanides' contraction. In our r²SCAN tests against measured cells, insulators' volumes were typically 2% too large with Pr or Nd and 1 to 2% too small with Dy to Tm, against 0.5% too large with Y, La or Lu.", "No moments survive from a start with parallel spins.", "The band gap is direct, at Γ."]}, "run_times": {"relaxation_and_ground_state": ["The learned potential PET-OMat, first guess at the structure, which DFT may not use (10 atoms): 7 s on 4 vCPUs (AMD EPYC).", "Our DFT code, r²SCAN single point, 2 runs (10 atoms): 7 s (4×4×4 k-mesh, spin-polarised) and 7 s (7×7×7 k-mesh) on 4 vCPUs (AMD EPYC).", "Our DFT code, r²SCAN relaxation (10 atoms, 4×4×4 k-mesh, 4 steps): 11 s on 4 vCPUs (AMD EPYC).", "Our DFT code, r²SCAN single point with band energies, 2 runs (10 atoms, 4×4×4 k-mesh): 3 s (bands at 32 k-points) and 3 s (bands at 2 k-points) on 4 vCPUs (AMD EPYC).", "Together these used 2.5 vCPU-minutes."]}}